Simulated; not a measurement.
{"formula": "HfZr2Pt", "space_group": "Imm2", "property": "plasma frequency and Fermi velocity", "method": {"name": "r²SCAN", "program": "The DFT code and BoltzTraP2 26.3.1", "known_error": "In our tests on 28 metals, its plasma frequencies missed the measured ones by 13% in the median and were mostly too high, most of all in the magnets Fe and FeSn, at 1.7 and 2.6 times the measured."}, "notes": ["BoltzTraP2 interpolated the bands from 1105 irreducible k-points. The sums over the Fermi surface are at 300 K, without spin–orbit coupling. The plasma frequency is Drude's, unscreened. All electrons are taken to have one mean free path λ, which isn't calculated. Correlations that make electrons heavier are left out."], "structure": {"cell": {"a": 3.516, "b": 4.687, "c": 9.778}, "sites": [["Hf", "2a", 0, 0, 0], ["Zr", "2a", 0, 0, 0.4708], ["Zr", "2b", 0, 0.5, 0.2331], ["Pt", "2b", 0, 0.5, 0.7322]], "relaxed_in": "r²SCAN", "starting_structure": "a calculated one from the Alexandria database"}, "values": {"plasma_frequency_eV": 3.97, "rms_fermi_velocity_1e5_m_per_s": 3.41, "resistivity_times_mean_free_path_1e-16_ohm_m2": 12.0, "lowest_plasma_frequency_eV": 2.81, "highest_plasma_frequency_eV": 4.92, "resistivity_times_mean_free_path_along_best_axis_1e-16_ohm_m2": 8.62, "resistivity_times_mean_free_path_along_worst_axis_1e-16_ohm_m2": 21.1}, "ground_state": {"method": "r²SCAN", "program": "dft", "energy_above_hull_meV_per_atom": 125, "magnetic_order": "none"}, "notes_on_the_results": {"notes": ["The plasma frequency is 4.92 eV along a, 3.90 along b and 2.81 along c, with a root mean square of 3.97. On their own k-mesh, these sums have 1.05 states per eV and atom at the Fermi level.", "The resistivity times λ is 8.62 × 10⁻¹⁶ Ω m² along a, 11.4 along b and 21.1 along c, with a harmonic mean of 12.0."]}, "run_times": {"this_property": ["r²SCAN single point with band energies, 4 runs (4 atoms, 560 k-points): from 13 s (bands at 320 k-points) to 28 s (bands at 408 k-points) on 4 vCPUs, summing to 73 s.", "r²SCAN single point with band energies (4 atoms, 560 k-points, bands at 1,105 k-points): 9 s on 16 vCPUs (AMD EPYC).", "BoltzTraP2, band interpolation and Boltzmann transport, 3 runs (4 atoms, 5 bands): from 6 s (162 irreducible k-points) to 10 s (1,105 irreducible k-points) on 4 vCPUs (AMD EPYC), summing to 22 s.", "Together these used 8.7 vCPU-minutes."]}}